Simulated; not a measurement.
{"formula": "KNa2VF6", "space_group": "P2_1/c", "property": "a calculation that gave no result", "of": {"calculation": "magnetocrystalline anisotropy", "settings": {"functional": "r2SCAN", "self-consistent": false}}, "method": {"name": "magnetocrystalline anisotropy, for the crystal as relaxed in r²SCAN+U (U = 1 eV on V)", "program": "dft"}, "notes": ["The remaining notes are on the crystal's structure and ground state.", "In our tests on five chlorides and bromides, the gap in r²SCAN with a U was up to 1.5 eV too narrow. We have tested no fluoride, whose gap may be several eV too narrow.", "r²SCAN+U can choose the wrong magnetic order, or give one to a crystal that really has none."], "caution": "The crystal's structure or ground state is in some doubt; see the notes after the results.", "structure": {"cell": {"a": 5.654, "b": 6.085, "c": 9.945, "beta": 123.82}, "sites": [["K", "2a", 0, 0, 0], ["Na", "4e", 0.2162, 0.0271, 0.7158], ["V", "2d", 0.5, 0, 0.5], ["F", "4e", 0.1798, 0.1448, 0.4795], ["F", "4e", 0.2374, 0.7585, 0.3737], ["F", "4e", 0.43, 0.1393, 0.3028]], "relaxed_in": "r²SCAN+U (U = 1 eV on V)", "starting_structure": "a calculated one from the Alexandria database"}, "ground_state": {"method": "r²SCAN+U", "program": "dft", "energy_above_hull_meV_per_atom": 44, "magnetic_order": "ferromagnetic", "kind_of_order_is_decided_in_this_method": false}, "notes_on_the_results": {"notes": ["The anisotropy is not settled, since second variation comes out unstable, and self-consistent runs alone aren't made for an order of so low a symmetry. The finest k-mesh has 60 points, with a smearing of 0.05 eV. An unstable response may be the method's fault, or the calculated collinear order may be no minimum.", "The remaining notes are on the crystal's structure and ground state.", "The magnetic order is undecided, since the lowest states are too close to rank with confidence.", "The gap depends on the order: in r²SCAN+U and on the same k-points, another state, with opposed spins and no net moment, has a gap that is 0.06 eV wider."]}, "run_times": {"this_calculation": ["r²SCAN single point with force-theorem magnetic anisotropy, stopped by an error, 3 runs (20 atoms, 36 k-points, spin-polarised): 57 s to 2.8 min each on 16 vCPUs (Intel Xeon), summing to 5.4 min.", "r²SCAN single point (20 atoms, 36 k-points, spin-polarised): 99 s on 4 vCPUs (Intel Xeon).", "r²SCAN single point (20 atoms, 60 k-points, spin-polarised): 30 s on 16 vCPUs (Intel Xeon).", "pymatgen, Ewald sums of magnetic dipoles: 1 s on 4 vCPUs (Intel Xeon).", "Together these used 1.7 vCPU-hours."]}}